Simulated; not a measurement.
{"formula": "Ca5La", "space_group": "P-62m", "property": "orbital make-up of the electronic states", "method": {"name": "r²SCAN, with Löwdin's projections of the states", "program": "our DFT code", "known_error": "In our tests on 61 crystals, our DFT code and VASP agreed within 0.05 eV on a centre and 1 point on a share nine times in ten, but another choice of orbitals often changes a share by 10 to 60% of itself, and typically moves a centre by 0.1 eV, or by 0.3 for an early metal's d and 0.7 for a metal's p."}, "notes": ["Our DFT code projects the states on free atoms' orbitals, made orthogonal by Löwdin's method, and our own script averages over energy, so counts and shares are approximate.", "A shell's centre is the mean energy of the middle 80% of its filled states, over all its element's atoms, and its marks are the means around their 10% and 90% points. Its count includes its share of the bonds, so a formally empty shell has one too.", "Energies are from the Fermi level, and states are counted down to −12 eV, or −17 for La 5d. A shell may have gaps between its marks, so its centre is a mean and needn't be a level. Weight in a distant band can pull a mark far out, and the centre too.", "Densities of states are of both spins, and are converged to about 5%, except beside narrow peaks and in dips. Those at the Fermi level are averaged over about 0.1 eV, so beside a steep edge they take in its tail.", "The rest of the states lies in shells that aren't named, such as most elements' outer s, or in no orbital, as between the atoms. Most metals' empty p shells aren't projected on, so their neighbours' counts and shares take in part of that weight.", "The empty d shell of Ca is projected on for the shares, and not for the counts.", "The d shells of Ca and La are wide enough to take in part of the neighbours' states, so their weight in the filled states and at the Fermi level can be too high.", "The f shell of La is empty in the free atom, so its count is mixed in from other states, and its weight in the filled states and at the Fermi level depends much on the projection."], "caution": "The crystal's structure or ground state is in some doubt; see the notes after the results.", "structure": {"cell": {"a": 6.783, "c": 6.401}, "sites": [["Ca", "2c", "1/3", "2/3", 0], ["Ca", "3g", 0.3259, 0, 0.5], ["La", "1a", 0, 0, 0]], "relaxed_in": "r²SCAN", "starting_structure": "a calculated one from the Alexandria database"}, "values": {"filled_shells": {"La 5d": {"electrons_per_atom": 3.0, "centre_eV": -0.76, "lower_mark_eV": -1.7, "upper_mark_eV": -0.2}, "La 4f": {"electrons_per_atom": 0.1, "centre_eV": -0.56, "lower_mark_eV": -1.4, "upper_mark_eV": -0.1}}, "states_at_the_fermi_level_per_eV_per_atom": 0.8, "mean_states_per_eV_per_atom_in_ranges_from_the_fermi_level": {"−1.5 to 0 eV": 0.9, "−0.3 to 0 eV": 0.76, "0 to 0.3 eV": 1.2, "0 to 1.5 eV": 1.99}, "shares_at_the_fermi_level_percent": {"Ca 3d": 56, "La 5d": 24, "La 4f": 1, "the rest": 19}, "states_at_the_fermi_level_per_eV_per_atom_of_its_element": {"Ca 3d": 0.54, "La 5d": 1.16, "La 4f": 0.053}}, "ground_state": {"method": "r²SCAN", "program": "our DFT code", "energy_above_hull_meV_per_atom": 33, "magnetic_order": "antiferromagnetic"}, "notes_on_the_results": {"notes": ["Within 1.5 eV of the Fermi level the density of states, per eV and atom and averaged over about 0.1 eV, is highest (5.52) at the upper end of that range. Within 1.5 eV of the Fermi level it is lowest (0.68) at −1.20 eV.", "The remaining notes are on the crystal's structure and ground state.", "Another structure of this formula, one from Alexandria in space group P-6m2, lies 28 meV per atom below the crystal.", "Only some starts reach its moments, and DFT often gives such a metal moments that the real one lacks, so this one's may not be real."]}, "run_times": {"this_property": ["Our DFT code, r²SCAN single point with density of states, 2 runs (12 atoms, 108 k-points, 605-point k-mesh for the density of states, spin-polarised): 71 to 91 s each on 16 vCPUs (Intel Xeon).", "Of these, the runs added for the analysis of the shells (methods run: r²SCAN) used 19 vCPU-minutes.", "Of these, the runs added for the analysis of the Fermi level (methods run: r²SCAN) used 24 vCPU-minutes.", "A calculation may also rest on runs that weren't added for it."]}}